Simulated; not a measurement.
{"film": "amorphous In–Zn oxide (In:Zn = 1:1)", "defect": "one added H", "method": "Plane-wave PAW DFT in VASP 6.6.1, with the potentials In_d, Ga_d_GW, Zn, O and H, at 450 eV, in a periodic amorphous cell of about 72 metal atoms, made self-consistent at the one k-point (¼, ¼, ¼). Each run begins with a rough one in PBEsol, which in a charged cell gives a BRMIX warning, as it starts from neutral atoms. Every run is a single point at a structure that r²SCAN relaxed in our DFT code, in a cell that a learned potential had quenched. A defect's structure is a minimum from a search about one site. It needn't be the lowest there, nor its charge the stable one. The cell has one defect for about 100 O, and a uniform background cancels any charge. Its O are matched to the perfect film's by the least movement, which also names any vacant site, and a distance from the defect is from the nearest of that site and its H. r²SCAN and LAK are meta-GGAs, and HSE06 is a screened hybrid. A shift is a core electron's binding energy, as XPS sees it, less its element's mean in the perfect cell. An initial-state shift has no hole, and is that of the depth of r²SCAN's 1s level, for the metals too. A shift with the hole comes from the cost in total energy of taking an electron from one atom's O 1s, In 3d, Ga 2p or Zn 2p shell and out of the cell, while the valence electrons relax, without spin, and the atoms and the other core electrons are held. That cost less the 1s level's depth is set against its mean over eight O, or two atoms of that metal, drawn at random from the perfect cell, and the difference is added to the initial-state shift. A defect's cell is aligned with the perfect one on the levels of the half of the atoms that lie furthest from the defect. The atoms described are any hydroxyl's O, the nearest metal to any H on metal and, where electrons are trapped, the nearby metal or pair of metals whose spheres gain most s electrons in r²SCAN. Beside an H, those must also match the metals that hold the electrons in our DFT code. If that leaves no O or no metal, the most changed one is added, which is that within 4 Å whose 1s level the defect moves most, up or down. In, Ga and Zn count as bonded to O within 2.65, 2.35 and 2.5 Å, and to H within 2.45, 2.2 and 2.25, and H to O within 1.3.", "film's_making": "The film is modelled by 7 cubic, periodic and stoichiometric cells of 162 atoms, with no surface and no hydrogen of their own. A learned potential cooled each from a melt, at 10 K/ps from 1,900 to 700 K, at no pressure. 5 more of this film's cells were dropped for beginning to crystallise. r²SCAN relaxed the cells to zero pressure, though a cube keeps a shear stress of about 1 GPa, and aged them: it put a vacancy (neutral, and +2) or a proton at each O, or a hydride beside each metal atom, relaxed, undid that and relaxed again, and kept any form that was over 0.04 eV lower with no O–O or metal–metal bond. A wider search can still find lower ones. A sputtered or ALD film isn't made so, and its structure may differ.", "known_errors": "An initial-state shift can have the wrong sign beside a defect: in our first 450 or so defects, r²SCAN's hole added 0.4 to 1.0 eV at a hydroxyl, and took 0.3 to 1.0 eV from a metal with trapped electrons, 0.2 ± 0.1 from a hydride's metal and 0.1 ± 0.2 from an O beside a vacancy. Beside a charged defect that was alone, with no free carriers, the shifts would be roughly 0.2 eV higher for each positive charge and lower for each negative one, which can be 100% of them, and that isn't added. The few drawn atoms leave the zero of the shifts with a hole unsure by about 0.04 eV, or 8% of a shift of 0.5 eV. In five defects' cells, a cutoff of 600 eV or four k-points moved r²SCAN's shifts by at most 0.01 eV, or 2% of their mean size. Between gases, such shifts were within about 5% of those of PySCF with all electrons, though each metal had only two or three gases. No larger cell was tried, and no second code has repeated a film.", "lab_check": "Against hydroxyls' measured O 1s shifts in eight crystalline hydroxides and oxyhydroxides, r²SCAN's were 14% (0.16 eV) off on average, mostly too small, which passes our bar of 25%. LAK's and HSE06's were 12% off. In amorphous InGaZnO₄, ZnGa₂O₄ and ZnAl₂O₄, seven separations of O 1s from a metal's line, less the same in that metal's own oxide, were 92% (0.23 eV) off in r²SCAN, which misses that bar, though the sources themselves scatter by 0.1 to 0.3 eV. The shifts of metal–metal bonds in GaSe and InSe had the right sign and were 33% too small, but are too few for a test. No shift at a vacancy or a hydride was checked.", "series": "XPS shifts: added H atoms in amorphous In–Zn oxide (In:Zn = 1:1)", "cell": {"name": "cell 6, site 116", "atoms_with_no_defect": "In36 Zn36 O90", "side_Å": 12.78, "film's_density_g/cm³": 6.32}, "charge": "+1", "hydrogen_is": "a hydroxyl", "atoms_within_4_Å_of_the_defect_or_described_below,_by_their_numbers_in_this_cell,_xyz_in_Å": "H 162: 0.00 0.00 0.00; O 116: -0.46 -0.74 -0.47; O 87: 0.68 1.42 0.60; Zn 48: 2.08 0.57 -0.67; Zn 44: -0.08 0.36 2.28; Zn 64: -0.61 0.08 -2.48; In 14: -2.58 -0.14 -0.10; O 151: -2.02 0.23 1.85; In 20: 0.19 -2.73 0.34; O 110: 0.27 -1.73 2.19; O 152: 1.49 0.07 -2.52; O 125: 2.88 -0.68 0.66; O 118: -0.57 2.06 -2.19; In 10: -0.52 3.07 -0.25; O 77: -2.54 -0.63 -2.11; O 117: 1.72 -2.87 -1.10; Zn 55: 1.96 2.93 1.11; O 89: 1.62 0.36 3.44; O 142: -0.52 -1.79 -3.35; O 81: -1.40 -3.50 -0.80; In 30: 2.40 -1.49 2.69", "atoms": [{"line": "O 1s of atom 116", "is": "a hydroxyl's O", "neighbours_(and_how_many_O_each_metal_has)": "Zn at 2.18 Å (5 O), In at 2.24 Å (5 O), In at 2.25 Å (5 O); H at 0.986 Å", "from_the_defect_Å": 0.99, "in_the_perfect_film": "Zn at 1.98 Å (4 O), In at 2.15 Å (5 O), In at 2.16 Å (5 O), Zn at 2.20 Å (5 O)", "moved_from_there_Å": 0.17, "initial-state_shift_in_r²SCAN_eV": 0.57, "of_which_the_change_from_the_perfect_film_eV": 1.0, "shift_with_the_hole_eV": {"r²SCAN": 1.2, "LAK": 1.35, "HSE06": 1.22}}, {"line": "Zn 2p of atom 48", "is": "the most changed metal within 4 Å", "neighbours": "O at 1.99, 2.01, 2.03 and 2.08 Å; nearest metal Zn at 2.96 Å", "from_the_defect_Å": 2.26, "in_the_perfect_film": "O at 1.96, 1.96, 1.98 and 2.00 Å; nearest metal Zn at 2.82 Å", "moved_from_there_Å": 0.85, "initial-state_shift_in_r²SCAN_eV": 0.46, "of_which_the_change_from_the_perfect_film_eV": 0.37, "shift_with_the_hole_eV": {"r²SCAN": 0.47, "LAK": 0.49, "HSE06": 0.46}}], "other_atoms_within_4_Å": {"columns": "the atom (and its neighbours), its distance from the defect in Å, its initial-state shift in r²SCAN, and the change in that from the perfect film, in eV", "rows": ["O 87 (InZn3) 1.68 0.37 0.24", "Zn 44 (5 O, was 4 O) 2.31 0.27 0.15", "Zn 64 (5 O) 2.56 -0.12 -0.03", "In 14 (5 O) 2.59 0.03 -0.05", "O 151 (InZn2) 2.75 -0.08 -0.17", "In 20 (5 O) 2.76 0.26 0.26", "O 110 (In3Zn) 2.80 0.28 0.16", "O 152 (In2Zn2) 2.93 0.16 -0.15", "O 125 (In2Zn2) 3.03 0.37 -0.01", "O 118 (InZn3) 3.06 0.25 -0.03", "In 10 (5 O) 3.12 0.33 0.12", "O 77 (InZn3) 3.36 -0.06 0.04", "O 117 (In2Zn2) 3.52 0.30 0.10", "Zn 55 (4 O) 3.70 0.27 0.18", "O 89 (In2Zn2) 3.82 -0.08 0.12", "O 142 (In2Zn2) 3.84 -0.12 -0.03", "O 81 (In2Zn2) 3.86 0.25 0.13", "In 30 (6 O) 3.90 -0.24 0.02"]}, "initial-state_shifts_in_r²SCAN_of_the_cell's_89_O_other_than_a_hydroxyl's": {"mean_change_from_the_perfect_film_of_the_11_within_4_Å_eV": 0.04, "greatest_eV": {"here": 0.48, "at_the_same_sites_in_the_perfect_film": 0.5}, "number_over_+0.8_eV": {"here": 0, "at_the_same_sites_in_the_perfect_film": 0}}, "rough_addition_to_the_shifts_beside_the_defect_if_it_were_alone,_with_no_background_or_free_carriers,_as_a_point_charge_in_the_film's_calculated_static_permittivity_eV": 0.18, "mean_seconds_for_one_hole_on_16_vCPUs,_with_the_last_two_starting_from_r²SCAN's_orbitals": {"the start in PBEsol": 149, "r²SCAN": 312, "LAK": 394, "HSE06": 1756}, "run_times": ["r²SCAN ground state, with core levels and field gradients, in VASP, 2 runs (162 to 163 atoms): 517 to 691 s each on 16 vCPUs (Intel Xeon).", "single points with a core hole in r²SCAN, then LAK, then HSE06, in VASP, 2 runs (163 atoms): 2,227 to 2,999 s each on 16 vCPUs (AMD EPYC, Intel Xeon).", "LAK ground state, with core levels and field gradients, in VASP (163 atoms): 851 s on 16 vCPUs (AMD EPYC).", "HSE06 ground state, with core levels and field gradients, in VASP (163 atoms): 2,512 s on 16 vCPUs (AMD EPYC)."]}